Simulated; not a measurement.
{"formula": "YbGeTe3", "space_group": "P-31m", "property": "magnetic ground state among collinear orders", "method": {"name": "r²SCAN+rVV10", "program": "dft", "known_error": "On compounds of Ce, Yb and the actinides in our tests, it told rightly whether a magnet has a net moment or is an antiferromagnet in 29 of 41, and gave moments to 30 of 43 that have no magnetic order. Its competing phases and elements may have used any of our builds. Put on one zero, their energies agreed within 0.13 meV per atom in nine of ten, but about one magnetic run in fifty ended in another state."}, "notes": ["The moments are spins alone, and a site's is that within a sphere whose radius is about 0.4 of its atom's shortest bond.", "The values with spin–orbit coupling rest on a further run, with no atom moved and the spins started along c. All the others leave it out.", "r²SCAN binds trivalent Yb too weakly, by about 0.6 eV for each Yb atom beyond its usual error, and divalent YbCl₂ by 0.4, in our tests against measurement. It also puts Yb's filled 4f levels too high, which narrows the gap of a compound of divalent Yb or closes it.", "r²SCAN+rVV10 can give a metal moments that are too large, or that the real one lacks, and can choose the wrong order."], "caution": "Some of these results are doubtful; see the notes after them.", "values": {"magnetic_order": "antiferromagnetic", "kind_of_order_is_decided_in_this_method": true, "net_moment_μB_per_formula_unit": 0.0, "site_moments_μB": {"Yb": [0.52, -0.52]}, "with_spin_orbit": {"sizes_of_spin_moments_μB": {"Yb": 0.43}}, "without_it_on_the_same_k_points": {"sizes_of_spin_moments_μB": {"Yb": 0.52}}, "list_of_orders": [{"order": "the ground state's order (spins opposed in all of the Yb–Yb pairs at 4.15 Å, all at 4.18 Å and none at 7.23 Å)", "energy_meV_per_magnetic_atom": -6.3}, {"order": "spins opposed in all of the Yb–Yb pairs at 4.15 Å, none at 4.18 Å and 2/3 at 7.23 Å", "energy_meV_per_magnetic_atom": -6.1}, {"order": "spins opposed in none of the Yb–Yb pairs at 4.15 Å, all at 4.18 Å and 2/3 at 7.23 Å", "energy_meV_per_magnetic_atom": -6.0}, {"order": "spins opposed in all of the Yb–Yb pairs at 4.15 Å, all at 4.18 Å and 1/3 at 7.23 Å", "energy_meV_per_magnetic_atom": -5.8}, {"order": "parallel spins", "energy_meV_per_magnetic_atom": 0}]}, "structure": {"cell": {"a": 7.199, "c": 7.239}, "sites": [["Yb", "2c", "1/3", "2/3", 0], ["Ge", "2e", 0, 0, 0.167], ["Te", "6k", 0.3441, 0, 0.2745]], "relaxed_in": "r²SCAN+rVV10", "starting_structure": "a guess, made by putting other elements into another crystal's structure, and relaxing or resizing it with learned potentials"}, "ground_state": {"method": "r²SCAN+rVV10", "program": "dft", "energy_above_hull_meV_per_atom": 62}, "notes_on_the_results": {"notes": ["By their coarse meshes of k-points, the list's energies can be several meV off.", "Spins are opposed in all of the Yb–Yb pairs at 4.16 Å. The spins form alternating (100) layers, 2.1 to 4.2 Å apart.", "This is the lowest state found from 20 collinear starts. The list's distances and energies, per Yb, are from rougher runs with fewer k-points, on one structure close to the final one. With the two compared states relaxed and with the full k-points, this state lies 7.6 meV per Yb below parallel spins. The list leaves out further states, from −3.7 up.", "The starting structure's symmetry leaves electrons in a partly filled degenerate level, so strains that split it were tried too, and led to this state. Parallel spins weren't found with the same distortion, so the small difference between the two may hold more than a coupling of the spins.", "Spin–orbit coupling, which the search of orders leaves out, splits an f shell's levels by itself, so the real crystal may gain nothing by distorting.", "A distortion to a lower symmetry strains the crystal by up to 1.2% and shifts atoms by up to 0.01 Å, which is averaged out in the structure that is given.", "With an open 4f shell on Yb, the crystal may really have a gap: in our tests r²SCAN left none in NaYbS₂, to which HSE06 gave 2.2 eV."]}}